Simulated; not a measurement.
{"step": "Si–Si + H₂ → Si–H + H–Si", "site": "a vacancy of O", "place": "3.5 Å into the amorphous SiO₂ from interface 1, the Si face, (0001), of 4H-SiC under SiO₂", "stack": "SiO₂ on the polar faces of 4H-SiC", "series": ["the reactions of one O vacancy (at O232, a vacancy of O) in a stack of SiO₂ on the polar faces of 4H-SiC, by the reagent", "the step Si–Si + H₂ → Si–H + H–Si, at the O vacancy of amorphous SiO₂ in a stack of SiO₂ on the polar faces of 4H-SiC, by its depth at interface 1, the Si face, (0001), of 4H-SiC under SiO₂"], "model": "The clean cell has 282 atoms and is 11.1 × 11.1 Å in the plane. It repeats 15 Å of 4H-SiC and 11 Å of amorphous SiO₂, with no vacuum. In the plane the 4H-SiC has r²SCAN's lattice constant (a = 3.078 Å). The film is one small, fully bonded network of about 2.2 g/cm³, which stands in for the glass. Interface 1 has 11 Si–O bonds to the film, with one C adatom on three Si. Interface 2 has eight C–Si and three C–O bonds to the film. The cell is one of 48 networks that were annealed by switching bonds under a model of springs, with eight H atoms on chosen sorts of site. The learned potential PET-MAD relaxed the lowest, and r²SCAN chose among eight for a low energy, a clean gap, a small field in the channel and a usual density. The cell was aged until 47 anneals and pushes with PET-MAD proposed nothing that r²SCAN put 0.01 eV lower. r²SCAN then relaxed its atoms and its period. A real interface has many local structures, and this is only one.", "method": "Plane-wave PAW DFT in our DFT code, with waves that fade out about a cutoff of 510 eV and end at 561, the one k-point (¼, ¼, ¼) and 0.01 eV of Gaussian smearing. A model of springs sketched routes for this step, with its possible partners and the sides from which they meet. A learned potential followed those, and proposed 2 routes. The meta-GGA r²SCAN took a single point at each one's top, and relaxed the ends of each, with all atoms free in a fixed lattice. It ran a climbing-image nudged elastic band of five inner images on 2 of them, and the one with about the lowest top is given, with a preference for the named bonds and for low ends. The screened hybrid HSE06 then relaxed that route's ends and band again. The values in the double range-separated hybrid HISS are single points on HSE06's structures. The values in r²SCAN+rVV10 and the GGA RPBE are single points on r²SCAN's structures. The periodic images of each stage's fitted dipole are removed by this study's own model of layered dielectrics. Every functional's start, top and end were solved with a search for lower electronic states. This is one step at one site of one model, and another mechanism can be lower. The energies have no vibrations, tunnelling or temperature.", "known_errors": "Against 10 measured activation energies of H₂'s reaction with dangling bonds and of the H's loss, with zero-point terms, HSE06 was 0.35 eV off on average (16% of their size). That missed our marks, but beat predicting no change between like cases. The others' mean misses were: HISS 0.36 eV (17%), r²SCAN 0.39 eV (18%). At the Si and Ge of a channel, its barriers counted from H₂ in the gas were on average 0.33 eV too low (21%), and its energies to free an H atom 0.48 eV too high (18%). Some of the measured barriers count from H₂ dissolved in the oxide, which could move that first error by 0.1 eV (6%) either way. Those are all in Si, SiGe, SiC or SiO₂, and no other material's, passivant's or step's energy was checked. In 162 cases drawn at random, a wider search from another seed found a top over 0.1 eV lower in r²SCAN for 11, by up to 1.05 eV (65% of its barrier). In 124 cases, VASP's r²SCAN barrier on the same structures differed by 0.01 eV on average (0.9%). A site alone was relaxed once from the clean stack's structure, with no search for lower forms. ", "conventions": "The reaction energy is the end's less the start's. Each is this route's own local minimum, with the reactants or the products side by side, and their lowest form can lie well under it. Atoms keep their numbers in the clean stack, but for added ones and the site's own H, which follow those, and z runs across the layers. Each near atom is given in one periodic image, so a bond may cross the cell's edge. An IAO charge is an atom's charge in our DFT code's intrinsic atomic orbitals.", "bonds_in_HSE06": {"broken": ["Si199–Si215", "H283–H284"], "formed": ["Si199–H283", "Si215–H284"]}, "barrier_eV": {"HSE06": 1.91, "HISS": 1.99, "r²SCAN": 1.69, "r²SCAN+rVV10": 1.69, "RPBE": 1.78}, "reverse_barrier_eV": {"HSE06": 3.05, "HISS": 3.37, "r²SCAN": 2.98, "r²SCAN+rVV10": 2.95, "RPBE": 2.67}, "reaction_energy_eV": {"HSE06": -1.14, "HISS": -1.38, "r²SCAN": -1.29, "r²SCAN+rVV10": -1.25, "RPBE": -0.9}, "eV over the neutral site alone and H₂ in the gas": {"start": {"HSE06": 0.12, "HISS": 0.08, "r²SCAN": 0.26, "r²SCAN+rVV10": 0.15, "RPBE": 0.6}, "top": {"HSE06": 2.03, "HISS": 2.07, "r²SCAN": 1.95, "r²SCAN+rVV10": 1.85, "RPBE": 2.38}, "end": {"HSE06": -1.02, "HISS": -1.3, "r²SCAN": -1.03, "r²SCAN+rVV10": -1.1, "RPBE": -0.29}}, "agreement_of_the_functionals": {"spread_of_the_barrier": "0.30 eV, or 16% of HSE06's barrier", "all_give_the_reaction_energy_one_sign": true}, "paths": {"HSE06": {"distance_along_it_angstrom": [0.0, 1.84, 5.01, 7.74, 9.46, 11.34, 13.83], "uncorrected_energy_eV": [0.0, 0.17, 0.59, 0.73, 0.84, 1.91, -1.14], "lengths_angstrom": {"Si199–Si215": [2.48, 2.48, 2.48, 2.5, 2.48, 2.74, 3.4], "Si199–H283": [6.81, 5.79, 4.31, 3.26, 2.61, 1.69, 1.44], "Si215–H284": [6.6, 6.09, 5.75, 3.81, 3.19, 2.07, 1.46], "H283–H284": [0.74, 0.74, 0.74, 0.73, 0.73, 0.95, 1.98]}}, "r²SCAN": {"distance_along_it_angstrom": [0.0, 2.39, 4.35, 6.36, 8.48, 10.07, 11.6], "uncorrected_energy_eV": [0.0, 0.36, 0.49, 0.57, 1.69, -0.98, -1.29], "lengths_angstrom": {"Si199–Si215": [2.48, 2.48, 2.5, 2.5, 2.74, 3.39, 3.38], "Si199–H283": [5.94, 4.46, 3.83, 2.71, 1.69, 1.45, 1.44], "Si215–H284": [5.85, 5.85, 4.36, 3.43, 2.07, 1.43, 1.46], "H283–H284": [0.74, 0.73, 0.73, 0.73, 0.96, 1.77, 2.0]}}}, "hydrogen's_vibrations_in_r²SCAN": {"moving_atoms_with_all_others_held": ["H283", "H284"], "harmonic_modes_per_cm": {"start": [178, 212, 348, 407, 575, 4466], "top": ["1112i", 559, 1099, 1177, 1848, 2061], "end": [828, 877, 915, 1100, 2319, 2415], "H₂ in the gas": [4437]}, "zero_point_energy_to_add_eV": {"barrier": {"H": 0.035, "D": 0.024}, "top_over_H₂_in_the_gas": {"H": 0.14, "D": 0.1}, "reverse_barrier": {"H": -0.106, "D": -0.075}, "reaction_energy": {"H": 0.141, "D": 0.099}}}, "rates": {"about": "Estimates as (kT/h) exp(−barrier/kT), with any zero-point term above, and with no entropy or tunnelling. They are for atoms that already lie as at that end, so the supply of a reactant isn't in them. A barrier under 0.15 eV has none, nor has a path with no top between its ends, or an end that is held or that lies over a dip. The isotope ratio is from the harmonic partition functions of the modes above. An error of 0.1 eV is a factor of 18 at 125 °C, and of 6 at 400 °C.", "forward at 125 °C": {"log10_per_second": {"HSE06": -11.7, "HISS": -12.7, "r²SCAN": -8.9, "r²SCAN+rVV10": -8.9, "RPBE": -10.1}, "spread_in_decades": 3.8, "rate_over_that_with_D_for_every_moving_H": 1.6}, "forward at 400 °C": {"log10_per_second": {"HSE06": -1.4, "HISS": -2.0, "r²SCAN": 0.2, "r²SCAN+rVV10": 0.2, "RPBE": -0.4}, "spread_in_decades": 2.2, "rate_over_that_with_D_for_every_moving_H": 1.8}, "reverse at 125 °C": {"log10_per_second": {"HSE06": -24.3, "HISS": -28.4, "r²SCAN": -23.5, "r²SCAN+rVV10": -23.1, "RPBE": -19.5}, "spread_in_decades": 8.9, "rate_over_that_with_D_for_every_moving_H": 2.6}, "reverse at 400 °C": {"log10_per_second": {"HSE06": -8.9, "HISS": -11.3, "r²SCAN": -8.4, "r²SCAN+rVV10": -8.1, "RPBE": -6.0}, "spread_in_decades": 5.3, "rate_over_that_with_D_for_every_moving_H": 1.9}}, "electrons_in_HSE06": {"gap of 4H-SiC, eV": 3.13, "start": {"iao_charges": {"H283": 0.02, "H284": -0.01, "Si199": 1.38, "Si215": 1.39}, "localised orbitals over the valence edge of 4H-SiC": [{"eV": -1.21, "spin": "both", "filling": 1.0, "largest_shares": {"Si199": 0.17, "Si215": 0.16, "O272": 0.08, "O278": 0.07}}]}, "top": {"iao_charges": {"H283": -0.08, "H284": 0.07, "Si199": 1.56, "Si215": 1.24}, "localised orbitals over the valence edge of 4H-SiC": [{"eV": 0.56, "spin": "both", "filling": 1.0, "largest_shares": {"Si215": 0.25, "H283": 0.18, "H284": 0.16, "O272": 0.06}}]}, "end": {"iao_charges": {"H283": -0.19, "H284": -0.19, "Si199": 1.56, "Si215": 1.56}}}, "ends_in_HSE06": {"start": [{"atom": "H283", "bonds_angstrom": {"H284": 0.744}}, {"atom": "H284", "bonds_angstrom": {"H283": 0.744}}, {"atom": "Si199", "bonds_angstrom": {"O274": 1.61, "O272": 1.618, "O280": 1.645, "Si215": 2.477}, "bond_angles_degrees": [91.9, 103.5, 103.9, 106.3, 106.6, 139.3]}, {"atom": "Si215", "bonds_angstrom": {"O278": 1.626, "O253": 1.627, "O250": 1.647, "Si199": 2.477}, "bond_angles_degrees": [96.8, 103.7, 103.8, 105.9, 111.1, 134.5]}], "end": [{"atom": "H283", "bonds_angstrom": {"Si199": 1.442}}, {"atom": "H284", "bonds_angstrom": {"Si215": 1.455}}, {"atom": "Si199", "bonds_angstrom": {"H283": 1.442, "O274": 1.605, "O280": 1.617, "O272": 1.619}, "bond_angles_degrees": [106.4, 108.3, 109.6, 109.9, 110.6, 112.1]}, {"atom": "Si215", "bonds_angstrom": {"H284": 1.455, "O253": 1.598, "O278": 1.622, "O250": 1.623}, "bond_angles_degrees": [105.3, 105.8, 106.5, 110.1, 111.8, 117.0]}]}, "near_atoms_in_HSE06_angstrom": {"start": {"H284": [-4.75, 3.62, -0.42], "H283": [-4.77, 4.34, -0.6], "Si199": [0.25, 0.28, 1.59], "Si215": [1.61, -0.97, -0.06], "O238": [-1.49, -0.76, -1.68], "O274": [1.16, 1.56, 1.95], "O280": [-1.32, 0.74, 1.83], "O230": [1.06, 1.84, -1.7], "O272": [0.6, -0.78, 2.76], "O253": [1.48, -1.27, -1.66], "O248": [-0.53, 2.81, 0.11], "O278": [2.94, -0.05, 0.05], "O267": [-2.8, -1.41, 0.52], "O250": [1.86, -2.46, 0.6], "Si205": [0.77, 3.15, -0.78], "Si211": [-2.03, 3.32, -0.2], "Si188": [1.49, 3.14, 1.92], "Si197": [0.04, -2.17, 3.33], "O226": [-2.41, 2.65, -1.64], "Si193": [-2.43, 1.8, 2.31], "Si169": [1.7, -1.35, -3.27], "O239": [-1.52, -2.24, 2.86], "O224": [1.87, 3.5, 0.34], "O281": [-2.88, 2.72, 1.03], "O241": [-0.7, -3.96, -1.64], "Si200": [4.14, 0.32, 1.07], "Si218": [1.5, -3.85, 1.36], "O254": [0.77, -3.47, 2.74], "O244": [4.3, 1.94, 1.16], "H182": [4.24, 2.64, -1.08], "O264": [-2.03, 4.93, -0.22], "C181": [4.26, 2.6, -2.17], "H183": [-3.18, 5.34, -1.96], "O247": [4.48, 4.66, 1.42], "O277": [5.52, -4.94, -1.82]}, "top, those over 0.1 Å from the start": {"H284": [0.0, 0.0, 0.0], "H283": [-0.73, 0.6, 0.12], "Si199": [0.11, 0.35, 1.57], "Si215": [1.76, -1.08, -0.08], "O274": [1.17, 1.52, 1.75], "O280": [-1.33, 0.82, 2.2], "O272": [0.55, -0.84, 2.55], "O253": [1.65, -1.41, -1.69], "O278": [3.11, -0.15, -0.01], "O250": [2.04, -2.57, 0.6], "Si193": [-2.49, 1.9, 2.42]}, "end, those over 0.1 Å from the start": {"H284": [0.36, -1.33, 0.1], "H283": [0.19, 0.62, 0.42], "Si199": [-0.01, 0.71, 1.85], "Si215": [1.79, -1.35, -0.19], "O274": [0.77, 1.95, 2.49], "O280": [-1.6, 0.82, 2.13], "O272": [0.58, -0.62, 2.56], "O253": [1.91, -1.45, -1.78], "O248": [-0.62, 2.83, 0.13], "O278": [2.64, -0.04, 0.26], "O250": [2.35, -2.7, 0.51], "Si188": [1.34, 3.39, 2.05], "Si197": [0.11, -2.02, 3.2], "Si193": [-2.67, 1.98, 2.37], "Si169": [1.79, -1.4, -3.37], "O239": [-1.46, -2.18, 2.81], "O224": [1.76, 3.42, 0.44], "O281": [-3.0, 2.83, 1.02], "Si200": [3.97, 0.33, 1.12], "Si218": [1.64, -3.9, 1.34], "O254": [0.93, -3.27, 2.63], "O244": [4.14, 1.94, 1.28]}}, "other_routes_in_r²SCAN": ["Its top lies 0.02 eV over the given one's."], "run_times": ["r²SCAN relaxation in our DFT code (282 atoms): 48 s on 16 vCPUs (AMD EPYC).", "r²SCAN single point with a search for lower states in our DFT code, 5 runs (281 to 283 atoms): 97 to 349 s each on 16 vCPUs (AMD EPYC, Intel Xeon).", "sketches of the reaction's routes from a model of springs: 4 s on 2 vCPUs (AMD EPYC).", "searches for saddles and their ends with a learned potential, and not DFT (283 atoms): 28 s on one shared H100.", "r²SCAN single point in our DFT code, 2 runs (283 atoms): 51 to 101 s each on 16 vCPUs (Intel Xeon).", "r²SCAN relaxation of a reaction's end in our DFT code, 5 runs (281 to 283 atoms): 54 to 378 s each on 16 vCPUs (AMD EPYC, Intel Xeon).", "r²SCAN elastic band in our DFT code, 2 runs (283 atoms): 861 to 1,943 s each on 16 vCPUs (AMD EPYC, Intel Xeon).", "HSE06 relaxation in our DFT code (282 atoms): 221 s on 16 vCPUs (AMD EPYC).", "HSE06 single point with a search for lower states in our DFT code (282 atoms): 29 s on one H200.", "HSE06 relaxation of a reaction's end in our DFT code, 2 runs (283 atoms): 481 to 658 s each on 16 vCPUs (Intel Xeon).", "HSE06 elastic band in our DFT code (283 atoms): 2,657 s on 32 vCPUs (AMD EPYC).", "HSE06 single point with a search for lower states in our DFT code, 4 runs (281 to 283 atoms): 30 to 31 s each on one H100.", "HSE06 relaxation of a reaction's end in our DFT code (281 atoms): 14 s on one H100.", "HISS single point with a search for lower states in our DFT code, 4 runs (281 to 283 atoms): 44 to 46 s each on one H100.", "HISS single point with a search for lower states in our DFT code (282 atoms): 53 s on one H200.", "RPBE single point with a search for lower states in our DFT code, 5 runs (281 to 283 atoms): 92 to 124 s each on 16 vCPUs (AMD EPYC, Intel Xeon).", "r²SCAN+rVV10 single point with a search for lower states in our DFT code, 5 runs (281 to 283 atoms): 80 to 278 s each on 16 vCPUs (AMD EPYC, AMD EPYC 9755, Intel Xeon).", "r²SCAN displacements of hydrogen in our DFT code, 3 runs (283 atoms): 307 to 466 s each on 16 vCPUs (AMD EPYC, Intel Xeon)."]}